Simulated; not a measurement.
{"material": "amorphous Ti₀.₇Mg₀.₃O₁.₀₃N₀.₄₄ on GaN", "family": "amorphous insulators on GaN and silicon carbide", "design": {"channel": "GaN", "host": "Ti", "guest": "Mg", "share": 0.3, "nitrogen": 0.3}, "what": "one cell of amorphous Ti₀.₇Mg₀.₃O₁.₀₃N₀.₄₄", "formula": "Mg14Ti32N20O48", "method": "Quenched from the melt with the learned potential PET-MAD, which also gave the vibrations, and relaxed with its cell in r²SCAN (our DFT code). The gap with vibrations is from one snapshot, so its difference from the gap at rest is noisy. A gap is at Γ. It passes over one filled level for every 20 anions, and up to as many empty ones that are spread over fewer than ten atoms. The optical permittivity is from r²SCAN in VASP.", "check_against_measurements": {"summary": "Barriers for holes were compared with 18 photoemission values from three groups, mostly of simple oxides on GaN. A change of insulator within one group's values was 0.63 eV off, against 1.03 eV for predicting no change, but among the metal oxides alone it was hardly better than predicting no change. Barriers for electrons failed the same check (1.6 eV off, no better than no change), and oxynitrides, the interface's own dipole and the other properties are unchecked.", "properties": {"barrier for holes": {"bar": "missed, with an error in a change of 0.63 eV, where 0.5 was allowed and predicting no change gives 1.03", "least_change_taken_as_resolved": "0.65 eV"}}, "failed": {"barrier for electrons": "an error in a change of 1.63 eV, against a bar of 0.50 and 1.60 for predicting no change"}}, "known_limit": "Against 12 measured cases on GaN and SiC, ten of this method's conduction edges were within about 0.8 eV, as often high as low. MgO's was about 3 eV too low, and that of an oxide of Al and Ti 1.5 eV too high. So a change in the barrier for electrons between insulators was no better than predicting none.", "caveats": ["By our own rule, a cell is partly crystallised if its cations' strongest Bragg peak is over half a perfect crystal's. Glassy ones have 0.15 to 0.4 of it, and some lie between.", "The hybrid's gaps of these glasses can miss those of real films by about 2 eV either way. Silica's is 9.9 eV against a measured 8.9 (Afanas'ev and Stesmans, 2000), and MgO's barriers on GaN are 2.3 eV for holes and 0.1 for electrons, against a measured 1.2 and 2.8 (Supardan and colleagues, 2019)."], "quench_ps": 14.7, "partly_crystallised": false, "gap_ev": {"r2scan": 2.245, "hse06": 3.142, "dielectric_dependent_pbe0": 3.352, "dielectric_dependent_pbe0_with_vibrations": 3.057}, "cations": {"Mg": {"anions_around": 5.071, "median_bond_angstrom": 2.096}, "Ti": {"anions_around": 5.219, "median_bond_angstrom": 1.945}}, "largest_force_left_ev_angstrom": 0.026, "structure_from_learned_potential": {"lattice_angstrom": [[11.133, 0.0, 0.0], [0.0, 11.133, 0.0], [0.0, 0.0, 11.133]], "sites_fractional": [["O", 0.8999, 0.2868, 0.1076], ["O", 0.2585, 0.8513, 0.0687], ["O", 0.4857, 0.2717, 0.4305], ["Ti", 0.0701, 0.2662, 0.1265], ["N", 0.4278, 0.7383, 0.6159], ["Ti", 0.4834, 0.0409, 0.243], ["Ti", 0.871, 0.5949, 0.9239], ["O", 0.2953, 0.5392, 0.7644], ["Ti", 0.6447, 0.1959, 0.4252], ["Ti", 0.5342, 0.3547, 0.8223], ["Ti", 0.1661, 0.7906, 0.3515], ["O", 0.7126, 0.1383, 0.5632], ["N", 0.9118, 0.3328, 0.6333], ["N", 0.4616, 0.825, 0.9074], ["O", 0.3455, 0.1118, 0.3097], ["Ti", 0.7886, 0.6029, 0.1814], ["Mg", 0.8094, 0.3533, 0.2478], ["Ti", 0.1467, 0.6091, 0.7756], ["O", 0.6711, 0.4775, 0.2101], ["Ti", 0.7587, 0.9733, 0.5668], ["O", 0.0482, 0.118, 0.4792], ["Mg", 0.1765, 0.0929, 0.3509], ["Mg", 0.0929, 0.9184, 0.1134], ["Ti", 0.925, 0.8828, 0.7919], ["O", 0.262, 0.5948, 0.0424], ["N", 0.0985, 0.1383, 0.0135], ["O", 0.4999, 0.5388, 0.9251], ["O", 0.0012, 0.7735, 0.3925], ["Ti", 0.7171, 0.5321, 0.4276], ["O", 0.5424, 0.1987, 0.2138], ["N", 0.4006, 0.5167, 0.5399], ["O", 0.5819, 0.4779, 0.7091], ["Mg", 0.5859, 0.7655, 0.2621], ["O", 0.8109, 0.0003, 0.7335], ["N", 0.6275, 0.872, 0.592], ["O", 0.0755, 0.4523, 0.7438], ["Ti", 0.573, 0.6962, 0.9512], ["N", 0.2781, 0.6583, 0.3376], ["Mg", 0.1705, 0.4916, 0.3444], ["N", 0.1229, 0.4475, 0.1549], ["O", 0.0634, 0.6496, 0.6388], ["Mg", 0.8953, 0.0767, 0.0341], ["N", 0.9846, 0.9402, 0.9316], ["O", 0.2892, 0.3655, 0.3676], ["O", 0.425, 0.4234, 0.1616], ["Ti", 0.273, 0.4253, 0.0684], ["Ti", 0.3829, 0.2811, 0.2748], ["Mg", 0.2371, 0.3491, 0.7562], ["Mg", 0.7245, 0.3804, 0.6432], ["N", 0.853, 0.7126, 0.8049], ["O", 0.6815, 0.8271, 0.9775], ["O", 0.0544, 0.6223, 0.9165], ["Ti", 0.4442, 0.5767, 0.6902], ["O", 0.5155, 0.6727, 0.1183], ["Ti", 0.8856, 0.8542, 0.3003], ["Ti", 0.7123, 0.1119, 0.821], ["O", 0.8736, 0.1887, 0.8771], ["O", 0.4487, 0.8308, 0.3691], ["Ti", 0.2265, 0.9002, 0.6731], ["Ti", 0.4143, 0.6612, 0.4516], ["O", 0.8483, 0.5165, 0.3211], ["O", 0.2278, 0.773, 0.7911], ["O", 0.3926, 0.9801, 0.628], ["O", 0.8682, 0.4415, 0.8723], ["Ti", 0.7576, 0.7093, 0.668], ["Mg", 0.9198, 0.1073, 0.3402], ["O", 0.7176, 0.5969, 0.0109], ["O", 0.9235, 0.5856, 0.0899], ["O", 0.7745, 0.2044, 0.3262], ["N", 0.0671, 0.9324, 0.7034], ["O", 0.834, 0.9638, 0.4136], ["Ti", 0.5564, 0.1983, 0.04], ["O", 0.4384, 0.0575, 0.0655], ["Mg", 0.2921, 0.159, 0.9964], ["O", 0.1739, 0.9337, 0.2804], ["Ti", 0.0952, 0.0645, 0.8557], ["N", 0.8024, 0.5706, 0.5761], ["O", 0.5696, 0.916, 0.1687], ["Ti", 0.9631, 0.3087, 0.788], ["O", 0.0583, 0.195, 0.2673], ["O", 0.5682, 0.0072, 0.8056], ["O", 0.2382, 0.3506, 0.9331], ["Ti", 0.0966, 0.6054, 0.0872], ["N", 0.2647, 0.0159, 0.8416], ["Ti", 0.5162, 0.84, 0.7274], ["O", 0.8567, 0.8268, 0.6025], ["N", 0.6645, 0.2622, 0.7779], ["Ti", 0.9736, 0.4998, 0.5974], ["N", 0.7678, 0.7484, 0.2525], ["Ti", 0.5576, 0.4852, 0.0835], ["O", 0.2194, 0.2992, 0.5708], ["O", 0.1971, 0.8433, 0.5155], ["O", 0.6855, 0.3809, 0.467], ["O", 0.6076, 0.7029, 0.7698], ["O", 0.2715, 0.2605, 0.1452], ["Ti", 0.3803, 0.3452, 0.5398], ["Mg", 0.7891, 0.3164, 0.9707], ["Ti", 0.2989, 0.865, 0.9175], ["Mg", 0.0242, 0.808, 0.5625], ["O", 0.0906, 0.7355, 0.1826], ["Mg", 0.4221, 0.1147, 0.7579], ["N", 0.4155, 0.2993, 0.6987], ["N", 0.0858, 0.203, 0.7408], ["Ti", 0.4921, 0.9282, 0.4938], ["O", 0.4459, 0.2206, 0.9145], ["O", 0.578, 0.6289, 0.3985], ["O", 0.0514, 0.4466, 0.4726], ["Ti", 0.0651, 0.2473, 0.5714], ["Mg", 0.3392, 0.7079, 0.1547], ["O", 0.9305, 0.9742, 0.1925], ["N", 0.6854, 0.0935, 0.9957], ["Ti", 0.5783, 0.9475, 0.9978], ["N", 0.5692, 0.0394, 0.3992], ["N", 0.6175, 0.3509, 0.0057]]}, "structure_after_r2scan": {"lattice_angstrom": [[11.249, 0.103, -0.166], [0.103, 10.941, 0.006], [-0.166, 0.006, 11.091]], "sites_fractional": [["O", 0.9151, 0.2718, 0.0942], ["O", 0.2628, 0.8623, 0.0645], ["O", 0.4846, 0.2639, 0.4439], ["Ti", 0.0817, 0.2589, 0.1242], ["N", 0.4215, 0.7407, 0.6088], ["Ti", 0.4923, 0.0137, 0.2547], ["Ti", 0.8691, 0.6027, 0.9222], ["O", 0.2963, 0.5367, 0.7624], ["Ti", 0.6461, 0.1991, 0.4121], ["Ti", 0.5228, 0.3561, 0.8187], ["Ti", 0.1637, 0.7913, 0.3485], ["O", 0.7106, 0.1568, 0.5646], ["N", 0.9066, 0.3349, 0.6303], ["N", 0.4616, 0.8289, 0.8986], ["O", 0.3542, 0.0995, 0.3169], ["Ti", 0.7915, 0.6092, 0.1811], ["Mg", 0.8106, 0.3365, 0.2203], ["Ti", 0.1429, 0.608, 0.7711], ["O", 0.6373, 0.5528, 0.2326], ["Ti", 0.7446, 0.9826, 0.5555], ["O", 0.0571, 0.1217, 0.4817], ["Mg", 0.1865, 0.0957, 0.3577], ["Mg", 0.0989, 0.9307, 0.1115], ["Ti", 0.916, 0.8864, 0.7853], ["O", 0.262, 0.5902, 0.0363], ["N", 0.1138, 0.1219, 0.019], ["O", 0.5144, 0.5102, 0.9295], ["O", 0.0005, 0.7702, 0.3823], ["Ti", 0.7088, 0.5337, 0.4136], ["O", 0.5503, 0.1851, 0.2393], ["N", 0.3907, 0.5145, 0.5366], ["O", 0.5694, 0.4675, 0.6944], ["Mg", 0.5845, 0.7459, 0.2549], ["O", 0.7985, 0.0048, 0.7279], ["N", 0.6258, 0.8694, 0.5995], ["O", 0.0739, 0.452, 0.7413], ["Ti", 0.5727, 0.692, 0.9493], ["N", 0.2782, 0.6569, 0.3338], ["Mg", 0.1712, 0.4831, 0.3454], ["N", 0.1283, 0.4455, 0.1534], ["O", 0.0545, 0.6521, 0.6356], ["Mg", 0.8932, 0.0816, 0.0352], ["N", 0.9754, 0.9451, 0.9255], ["O", 0.2886, 0.3519, 0.3736], ["O", 0.4315, 0.4142, 0.1691], ["Ti", 0.2785, 0.4209, 0.0709], ["Ti", 0.3869, 0.2671, 0.2826], ["Mg", 0.2332, 0.3466, 0.761], ["Mg", 0.7146, 0.3503, 0.6331], ["N", 0.8395, 0.7187, 0.7994], ["O", 0.6767, 0.8197, 0.9728], ["O", 0.052, 0.6272, 0.909], ["Ti", 0.4403, 0.5792, 0.6882], ["O", 0.4983, 0.6785, 0.099], ["Ti", 0.8844, 0.8628, 0.2986], ["Ti", 0.7077, 0.1126, 0.8268], ["O", 0.8775, 0.1879, 0.8718], ["O", 0.4461, 0.8534, 0.3443], ["Ti", 0.2138, 0.9054, 0.6722], ["Ti", 0.4083, 0.6576, 0.4507], ["O", 0.8369, 0.4955, 0.3031], ["O", 0.2259, 0.7727, 0.7859], ["O", 0.3935, 0.9783, 0.6175], ["O", 0.8728, 0.4465, 0.8735], ["Ti", 0.7488, 0.7137, 0.6544], ["Mg", 0.9309, 0.1118, 0.3413], ["O", 0.7186, 0.5937, 0.0126], ["O", 0.9269, 0.6035, 0.0872], ["O", 0.7825, 0.2057, 0.3272], ["N", 0.0585, 0.9344, 0.7002], ["O", 0.842, 0.9731, 0.4161], ["Ti", 0.577, 0.2049, 0.0672], ["O", 0.4524, 0.058, 0.0714], ["Mg", 0.3054, 0.1581, 0.0012], ["O", 0.1695, 0.9384, 0.282], ["Ti", 0.0916, 0.0661, 0.8572], ["N", 0.8022, 0.5776, 0.5603], ["O", 0.5862, 0.9086, 0.1681], ["Ti", 0.96, 0.31, 0.7862], ["O", 0.0671, 0.1969, 0.2688], ["O", 0.5647, 0.0162, 0.8084], ["O", 0.2356, 0.3402, 0.9383], ["Ti", 0.0981, 0.6041, 0.0806], ["N", 0.2652, 0.0156, 0.8312], ["Ti", 0.5122, 0.8372, 0.7256], ["O", 0.8479, 0.8314, 0.5941], ["N", 0.6674, 0.2743, 0.8034], ["Ti", 0.9653, 0.5015, 0.5913], ["N", 0.7699, 0.7525, 0.2576], ["Ti", 0.5622, 0.4819, 0.0974], ["O", 0.2208, 0.3, 0.5776], ["O", 0.1891, 0.8427, 0.514], ["O", 0.6743, 0.3838, 0.4567], ["O", 0.5933, 0.6901, 0.7647], ["O", 0.2759, 0.2544, 0.1514], ["Ti", 0.3783, 0.3414, 0.5441], ["Mg", 0.7889, 0.321, 0.9622], ["Ti", 0.3005, 0.864, 0.9123], ["Mg", 0.0146, 0.8115, 0.5538], ["O", 0.1074, 0.737, 0.1744], ["Mg", 0.4142, 0.1019, 0.7466], ["N", 0.4091, 0.2851, 0.71], ["N", 0.0861, 0.2057, 0.7436], ["Ti", 0.4926, 0.9205, 0.4933], ["O", 0.464, 0.2579, 0.955], ["O", 0.5735, 0.6486, 0.4194], ["O", 0.05, 0.4385, 0.4733], ["Ti", 0.0661, 0.2552, 0.5709], ["Mg", 0.3275, 0.7118, 0.1519], ["O", 0.932, 0.9795, 0.1902], ["N", 0.6926, 0.0904, 0.0014], ["Ti", 0.5794, 0.9508, 0.9985], ["N", 0.5904, 0.0272, 0.4134], ["N", 0.6675, 0.3473, 0.0914]]}, "run_times": ["r²SCAN and HSE06 on the channel's crystal in our DFT code (4 atoms): 11 s on 16 vCPUs (Intel Xeon).", "melt, quench and vibrations of the glass with PET-MAD, 6 runs (114 atoms): 1,629 to 2,226 s each on 4 vCPUs (AMD EPYC).", "r²SCAN relaxation of the glass in our DFT code, 6 runs (114 atoms): 280 to 629 s each on 16 vCPUs (Intel Xeon).", "levels of the glass in our DFT code, once with HSE06 and twice with dielectric-dependent PBE0, 6 runs (114 atoms): 510 to 797 s each on 16 vCPUs (Intel Xeon).", "melt and quench of the insulator on the channel with PET-MAD, 10 runs (297 atoms): 1,094 to 1,986 s each on 16 vCPUs (AMD EPYC).", "r²SCAN relaxation of the stack in our DFT code, 10 runs (387 atoms): 477 to 1,007 s each on 16 vCPUs (Intel Xeon)."]}